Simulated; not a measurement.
{"formula": "Y3Mg4S8", "space_group": "C2/m", "property": "plasma frequency and Fermi velocity", "method": {"name": "r²SCAN", "program": "The DFT code and BoltzTraP2 26.3.1", "known_error": "In our tests on 28 metals, its plasma frequencies missed the measured ones by 13% in the median and were mostly too high, most of all in the magnets Fe and FeSn, at 1.7 and 2.6 times the measured."}, "notes": ["BoltzTraP2 interpolated the bands from 205 irreducible k-points. The sums over the Fermi surface are at 300 K, without spin–orbit coupling. The plasma frequency is Drude's, unscreened. All electrons are taken to have one mean free path λ, which isn't calculated. Correlations that make electrons heavier are left out."], "values": {"plasma_frequency_eV": 2.56, "rms_fermi_velocity_1e5_m_per_s": 5.9, "resistivity_times_mean_free_path_1e-16_ohm_m2": 46.3, "lowest_plasma_frequency_eV": 1.48, "highest_plasma_frequency_eV": 3.08, "resistivity_times_mean_free_path_along_best_axis_1e-16_ohm_m2": 33.6, "resistivity_times_mean_free_path_along_worst_axis_1e-16_ohm_m2": 99.0}, "structure": {"cell": {"a": 10.739, "b": 10.754, "c": 7.591, "beta": 134.6}, "sites": [["Y", "2a", 0, 0, 0], ["Y", "4f", 0.25, 0.25, 0.5], ["Mg", "2b", 0, 0.5, 0], ["Mg", "2d", 0, 0.5, 0.5], ["Mg", "4e", 0.25, 0.25, 0], ["S", "4g", 0, 0.2558, 0], ["S", "4h", 0, 0.2575, 0.5], ["S", "4i", 0.2593, 0, 0.5101], ["S", "4i", 0.2655, 0, 0.021]], "relaxed_in": "r²SCAN", "starting_structure": "a calculated one from the Alexandria database"}, "ground_state": {"method": "r²SCAN", "program": "dft", "energy_above_hull_meV_per_atom": 73, "magnetic_order": "none"}, "notes_on_the_results": {"notes": ["The plasma frequency is 3.08 eV normal to the ab plane, 2.83 along b and 1.48 along a, with a root mean square of 2.56. On their own k-mesh, these sums have 0.15 states per eV and atom at the Fermi level.", "The resistivity times λ is 33.6 × 10⁻¹⁶ Ω m² normal to the ab plane, 40.1 along b and 99.0 along a, with a harmonic mean of 46.3."]}, "run_times": {"this_property": ["r²SCAN single point with band energies, 3 runs (15 atoms, 144 k-points): from 8 s (bands at 68 k-points) to 26 s (bands at 320 k-points) on 16 vCPUs (AMD EPYC), summing to 53 s.", "BoltzTraP2, band interpolation and Boltzmann transport, 2 runs (15 atoms, 4 bands): 3 s (68 irreducible k-points) and 4 s (205 irreducible k-points) on 4 vCPUs (AMD EPYC).", "Together these used 15 vCPU-minutes."]}}